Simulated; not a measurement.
{"step": "CO* → C* + O*", "covered_by": "CO*, 6 in the cell, or 6.6 a nm²", "face": "CoAl(110)", "about": "Part of a network of reactions for the thermal atomic layer deposition of CoAl on itself. The slab was cut from the crystal at rev-vdW-DF2's lattice (a = 2.839 Å), and is 6.2 Å thick, with its lowest 50% of atoms held and Al and Co outermost. It's the face that NiAl and RhAl have lowest in rev-vdW-DF2, and its surface energy is 5% above that of CoAl's own lowest, (210), at the middle of the film's range of chemical potentials. In rev-vdW-DF2's tests of this slab with Cl, CO and an adatom, a finer k-mesh than the energies' moved an energy of adsorption by up to 0.02 eV (0.8%), a wider cell (where the site was the same) by 0.006 eV (0.3%), and more held layers by 0.04 eV (1.9%), where the percentages are of those energies' mean size. The clean slab has no moment in rev-vdW-DF2, but r²SCAN+rVV10 has a magnetic state that is 41 meV an atom lower, which isn't used.", "method": "Plane-wave PAW DFT in our DFT code. rev-vdW-DF2 made the structures and vibrations, from starts that learned potentials proposed, and r²SCAN+rVV10, optB88-vdW and RPBE are single points on those structures. optB88-vdW is close kin to rev-vdW-DF2, so their agreement shows little. RPBE has no dispersion, so it binds large fragments too weakly, to the slab and to each other. A star marks what is adsorbed. Energies are electronic, with no zero-point energy unless they say so. PET-MAD ran with D3 dispersion. The slab is Al32Co32, with its lowest 32 atoms held, in a cell of 0.91 nm² by 22.5 Å, with a dipole correction. Its k-mesh is 2×2 shifted for structures and 3×3 shifted for energies, which are extrapolated from a Gaussian smearing of 0.2 eV. Each energy had a search for lower electronic states. rev-vdW-DF2's also tested for a magnet, and the other methods have spin only where it found one. In a bond or a structure the slab's atoms are marked (s) and the layer's (l), and z is from the slab's highest atom under the layer alone. Atoms count as bonded within 1.22 times the sum of their covalent radii plus 0.1 Å, and hollows of different stacking aren't told apart. Wavenumbers are with the slab held still, so by the reduced mass the stretch of a bond to one of its atoms is too low, by up to about half where that atom is much the lighter. The layer is held still too, so the stretch of a heavy atom's bond to one of its light atoms can be several times too low. The layer's copies are spectators, and whatever the equation names is added to them. Every structure has that same count, which stay whole on the slab but are arranged anew, and its energy is taken against the layer alone, as its own search arranged it, which needn't be the lowest way. What is added can squeeze the spectators into the rest of a small cell, which can cost more than on a wide face at this coverage. Only a metal atom that is added, bare or in a complex, may bond to spectators, and not if one of its ligands is their like. Any other bond to one counts as another species, and so as another step. Whether such a layer would form, or last at a process's temperature, isn't tested here. Each reactant and product is at its lowest found, in a cell of its own with the whole layer.", "the_layer_alone_in_rev-vdW-DF2": {"copies_by_their_bonds": {"C to 1 Co": 6}}, "search": "The learned potential PET-MAD began 18 scans and 40 guesses with the bonds half made, tried tops in 112 further arrangements of the spectators, and refined the lowest. DFT tried 2 of its lowest paths, and a lower one may exist. Moves between sites, of the spectators too, are taken to be faster than the step.", "known_errors": ["Against 15 barriers of small molecules on Ru, Rh, Ir and NiAl, derived from measurements (three are those of functionals that match molecular beams, one of them RPBE), the mean absolute error was 0.41 eV (46% of the mean size) in rev-vdW-DF2, 0.50 (55%) in r²SCAN+rVV10, 0.35 (39%) in optB88-vdW and 0.16 (18%) in RPBE. On average rev-vdW-DF2 put the 7 from the gas 0.56 eV (77%) too low, the 5 splittings on the surface 0.29 eV (31%) too low and the 3 recombinations 0.28 eV (22%) too high. In rev-vdW-DF2, 29 differences between them of over 0.2 eV (0.87 on average) were 58% off, and 86% had the right sign. So rev-vdW-DF2 missed our pass mark (0.2 eV and 25%, with differences under 50% off and 85% right in sign). RPBE met it. Trends between faces are barely tested. No measured case had a halogen, a precursor or a large ligand, or was on Mo or a silicide.", "That check is of clean faces. Among spectators only two values were checked, water's binding among O on Ru and CO's barrier to burning among O on Rh (with 0.44 of a layer, against the measured 0.5), and the mean absolute error was 0.18 eV (20% of the mean size) in rev-vdW-DF2, 0.33 (37%) in r²SCAN+rVV10, 0.18 (21%) in optB88-vdW and 0.27 (30%) in RPBE. These are too few for a pass.", "A lower arrangement may exist. A fragment that is no step's reactant has seldom had such a start.", "Of 161 random states and tops on covered faces, a search twice as long from another seed found one lower by over 0.1 eV for 29 (18%), by 1.12 eV at most, and only a higher one for 25. It found one for 1 of the 2 that had none.", "In 14 random cases with no spin in the narrower cells, VASP's r²SCAN+rVV10 gave the saddles' heights over their two ends within 0.008 eV of this program's on average (1.0% of their mean size), and 0.04 eV at worst."], "outcome": "The top is a saddle that was converged on DFT's forces, with a negative curvature along its mode. DFT relaxations from its two sides gave the structures before and after it. Those could stop at 0.05 eV/Å, so either may be a shelf and no true minimum.", "top_above_the_reactants_eV": {"covered": {"rev-vdW-DF2": 1.75, "r²SCAN+rVV10": 1.7, "optB88-vdW": 1.78, "RPBE": 2.23, "range": "0.53 eV, 28% of their mean size (0.08 eV without RPBE)"}, "clean": {"rev-vdW-DF2": 1.95, "r²SCAN+rVV10": 2.02, "optB88-vdW": 1.94, "RPBE": 2.34}}, "top_above_the_free_molecule_eV": {"covered": {"rev-vdW-DF2": 0.04, "r²SCAN+rVV10": -0.28, "optB88-vdW": 0.12, "RPBE": 1.14, "range": "1.42 eV, 359% of their mean size (0.40 eV without RPBE)", "signs": "differ"}, "clean": {"rev-vdW-DF2": -0.35, "r²SCAN+rVV10": -0.5, "optB88-vdW": -0.29, "RPBE": 0.44}}, "top_above_the_products_eV": {"covered": {"rev-vdW-DF2": 1.84, "r²SCAN+rVV10": 2.03, "optB88-vdW": 1.91, "RPBE": 1.87, "range": "0.19 eV, 10% of their mean size (0.19 eV without RPBE)"}, "clean": {"rev-vdW-DF2": 1.7, "r²SCAN+rVV10": 1.91, "optB88-vdW": 1.76, "RPBE": 1.52}}, "reaction_energy_eV": {"covered": {"rev-vdW-DF2": -0.09, "r²SCAN+rVV10": -0.32, "optB88-vdW": -0.14, "RPBE": 0.36, "range": "0.68 eV, 299% of their mean size (0.23 eV without RPBE)", "signs": "differ, but only by RPBE's"}, "clean": {"rev-vdW-DF2": 0.25, "r²SCAN+rVV10": 0.12, "optB88-vdW": 0.19, "RPBE": 0.82}}, "rise_of_the_top_from_the_clean_face_eV": {"rev-vdW-DF2": 0.39, "r²SCAN+rVV10": 0.23, "optB88-vdW": 0.4, "RPBE": 0.71, "range": "0.48 eV, 111% of their mean size (0.17 eV without RPBE)", "signs": "agree"}, "rates": {"about": "By transition-state theory, at kT/h over the highest in free energy of the top and the two sides, with no tunnelling, diffusion or count of equivalent paths. Where two fragments meet, a constant is per site, and is to be multiplied by both coverages. The adsorbate's atoms vibrate harmonically on a rigid slab, with imaginary modes and those under 50 cm⁻¹ raised to that, which understates the entropy of what is loosely bound. They leave out the layer's own vibrations and the entropy of its arrangements.", "°C": [200, 300, 400], "forward": {"rev-vdW-DF2_zero_point_change_to_the_top_eV": -0.07, "rev-vdW-DF2_prefactor_over_the_top_at_300_°C_per_s": "9.2e+11", "log10_rate_constant_per_s": {"rev-vdW-DF2": [-6.0, -2.9, -0.7], "r²SCAN+rVV10": [-5.5, -2.5, -0.3], "optB88-vdW": [-6.3, -3.1, -0.9], "RPBE": [-11.1, -7.0, -4.2], "range": [5.6, 4.5, 3.9], "range_without_RPBE": [0.8, 0.6, 0.6]}}, "backward": {"rev-vdW-DF2_zero_point_change_to_the_top_eV": -0.04, "rev-vdW-DF2_prefactor_over_the_top_at_300_°C_per_s": "8.5e+12", "log10_rate_constant_per_s": {"rev-vdW-DF2": [-6.3, -2.9, -0.5], "r²SCAN+rVV10": [-8.3, -4.5, -1.9], "optB88-vdW": [-7.1, -3.5, -1.1], "RPBE": [-6.5, -3.1, -0.7], "range": [2.0, 1.6, 1.4], "range_without_RPBE": [2.0, 1.6, 1.4]}}, "from_the_gas": {"about": "Of an ideal gas that is trapped at every collision, and then either leaves or takes this step, on 15 sites a nm². It assumes a free way to where the path begins, which may be a ready hole in the layer, so the real chance may be orders of magnitude lower.", "collisions_per_site_and_s_at_10_Pa": [15000.0, 14000.0, 13000.0], "log10_chance_per_collision_if_the_way_in_is_free": {"rev-vdW-DF2": [-4.7, -4.6, -4.5], "r²SCAN+rVV10": [-1.4, -1.8, -2.1], "optB88-vdW": [-5.6, -5.3, -5.1], "RPBE": [-16.5, -14.3, -12.7], "range": [15.1, 12.5, 10.6], "range_without_RPBE": [4.2, 3.5, 3.0]}}}, "in_rev-vdW-DF2": {"apart": {"CO*": "C to 1 Co", "C*": "C to 3 Al and 2 Co", "O*": "O to 2 Al and 1 Co"}, "along_the_path": {"before": {"eV_against_the_top_on_the_structures_mesh": -1.66, "parting_C1–O2_Å": 1.19, "bonded": "C to 2 Al and 2 Co"}, "top": {"eV_against_the_top_on_the_structures_mesh": 0.0, "parting_C1–O2_Å": 1.75, "bonded": "C to 2 Al and 2 Co; O to 2 Al and 1 Co"}, "after": {"eV_against_the_top_on_the_structures_mesh": -0.95, "parting_C1–O2_Å": 2.47, "bonded": "C to 3 Al and 2 Co; O to 2 Al and 1 Co"}}, "at_the_top": {"bonds_to_the_slab_Å": {"C1–Co(s)": [1.75, 1.78], "C1–Al(s)": [2.07, 2.2], "O2–Al(s)": [1.84, 2.22], "O2–Co(s)": [2.0]}, "own_bonds_Å": {"C1–O2": 1.75}, "bader_charge_e": -2.13, "bader_charges_e": {"C1": -0.96, "O2": -1.17}, "work_function_eV": {"the_layer_alone": 5.87, "with_it": 5.98}, "wavenumbers_cm-1": "429i 363 388 461 494 762", "to_the_nearest_spectators_Å": ["O2–C(l) 3.13", "O2–C(l) 3.24", "O2–C(l) 3.73"], "structure_Å": "C1 0.00 0.00 0.58; O2 -1.62 -0.14 1.22; Al(s) -1.72 1.27 0.04; Al(s) 1.64 -1.11 -0.02; Co(s) -0.84 -1.40 -0.12; Co(s) 0.83 1.39 -0.08; Al(s) -3.25 -1.05 0.02; C(l) -4.34 1.34 1.67; C(l) -2.39 -3.25 1.69; C(l) -2.46 3.47 1.71"}}, "doubts": ["The barrier to getting through the layer from the gas has no estimate here, and may be what limits this step."], "notes_on_the_results": {"doubts": ["O* has a moment, but r²SCAN+rVV10 would make the whole slab a magnet. So that method ran without spin, and its energy includes rev-vdW-DF2's change with spin, of -0.01 eV."]}, "run_times": ["a search for a fragment's layers with the learned potential PET-MAD (92 atoms): 2,304 s on 16 vCPUs (AMD EPYC).", "anneals by molecular dynamics, and relaxations with a learned potential, and not DFT (76 atoms): 90 s on one shared H100.", "relaxations with a learned potential, and not DFT (76 atoms): 2 s on one shared H100.", "rev-vdW-DF2 relaxation of a slab in our DFT code, 5 runs (76 atoms): 61 to 178 s each on 16 vCPUs (AMD EPYC, Intel Xeon).", "rev-vdW-DF2 single point on a slab in our DFT code, with a search for lower electronic states, 3 runs (76 to 78 atoms): 33 to 426 s each on 16 vCPUs (AMD EPYC).", "a search for a fragment's poses with the learned potential PET-MAD (66 atoms): 121 s on 16 vCPUs (AMD EPYC).", "a search for a step's saddles with the learned potential PET-MAD, 2 runs (66 to 78 atoms): 721 to 936 s each on 16 vCPUs (AMD EPYC).", "a search for a fragment's poses among spectators with the learned potential PET-MAD (78 atoms): 264 s on 16 vCPUs (AMD EPYC).", "rev-vdW-DF2 search for a saddle and its ends in our DFT code, with the learned potential PET-MAD choosing the steps (78 atoms): 1,054 s on 16 vCPUs (Intel Xeon).", "r²SCAN+rVV10 single point on a slab in our DFT code, with a search for lower electronic states, 2 runs (76 to 78 atoms): 97 to 190 s each on 16 vCPUs (AMD EPYC, Intel Xeon).", "optB88-vdW single point on a slab in our DFT code, with a search for lower electronic states, 2 runs (76 to 78 atoms): 36 to 46 s each on 16 vCPUs (AMD EPYC).", "RPBE single point on a slab in our DFT code, with a search for lower electronic states, 2 runs (76 to 78 atoms): 17 to 19 s each on 16 vCPUs (AMD EPYC).", "rev-vdW-DF2 force constants of an adsorbate by finite differences in our DFT code (78 atoms): 117 s on 16 vCPUs (AMD EPYC)."]}